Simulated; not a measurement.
{"formula": "Sc3Mn2Si3", "space_group": "Cmcm", "property": "relaxed structure and formation energy", "method": {"name": "r²SCAN", "program": "dft", "known_error": "On magnetic metals in our tests, it missed measured formation enthalpies by 0.08 eV per atom and volumes by 2% on average. Its competing phases and elements may have used any of our builds. Put on one zero, their energies agreed within 0.13 meV per atom in nine of ten, but about one magnetic run in fifty ended in another state."}, "notes": ["A learned potential took the relaxation's first steps, and DFT finished it. No distortion of lower symmetry was looked for, except any that an order of spins or orbitals brings, so the crystal may be unstable against one.", "The hull is built from a list of measured and predicted phases of these elements, in the same method. Most of those were relaxed by a learned potential and then loosely by DFT, which in a few left the potential's cell as it was.", "In our tests the cohesive energies of 22 transition metals missed by 0.4 eV per atom on average, and a compound carries its elements' errors in proportion.", "The states at the Fermi level are averaged over about 0.1 eV.", "A label such as Sc1 counts that element's sites, in the structure's order.", "The formation energy is relative to hcp Sc (ferromagnetic in r²SCAN, unlike the real metal; the moments lower that metal by about 40 meV per Sc atom), antiferromagnetic δ-Mn (lower in r²SCAN than its usual form) and diamond Si.", "Our list of phases has no other structure of this formula, so none was compared.", "r²SCAN can give a metal moments that are too large, or that the real one lacks, and can choose the wrong order."], "structure": {"cell": {"a": 3.969, "b": 10.389, "c": 13.135}, "sites": [["Sc", "4c", 0, 0.1443, 0.25], ["Sc", "8f", 0, 0.4302, 0.1149], ["Mn", "8f", 0, 0.2801, 0.5855], ["Si", "4c", 0, 0.844, 0.25], ["Si", "8f", 0, 0.1046, 0.0407]], "relaxed_in": "r²SCAN", "before_relaxation": {"source": "a guess, made by putting other elements into another crystal's structure, and relaxing or resizing it with learned potentials", "space_group": "Cmcm", "cell": {"a": 3.951, "b": 10.548, "c": 13.024}, "sites": [["Sc", "4c", 0, 0.1441, 0.25], ["Sc", "8f", 0, 0.4302, 0.1165], ["Mn", "8f", 0, 0.2803, 0.5814], ["Si", "4c", 0, 0.8373, 0.25], ["Si", "8f", 0, 0.1037, 0.04]]}}, "values": {"formation_energy_eV_per_atom": -0.725, "energy_above_hull_meV_per_atom": 2, "cohesive_energy_eV_per_atom": 4.79, "band_gap_eV": 0.0, "states_at_fermi_level_per_eV_per_atom": 0.61, "unenhanced_sommerfeld_coefficient_mJ_per_K2_per_mol_of_atoms": 1.43, "density_g_per_cm3": 4.04, "volume_Å3_per_atom": 16.92, "magnetic_order": "antiferromagnetic", "kind_of_order_is_decided_in_this_method": true, "net_moment_μB_per_formula_unit": 0.0, "dimensions_of_bonding": 3, "is_polar": false, "nearest_neighbours_Å": {"Mn–Si": 2.39, "Sc–Si": 2.78}, "neighbours": {"Sc1": "5 Si (2 at 2.78, 2 at 2.87 and 1 at 3.12 Å), 4 Mn at 3.04 Å and 6 Sc (2 at 3.46 and 4 at 3.47 Å)", "Sc2": "6 Si (2 at 2.81, 2 at 2.86 and 2 at 2.87 Å), 4 Mn (2 at 2.98, 1 at 3.03 and 1 at 3.06 Å) and 5 Sc at 3.35 to 3.55 Å [1 more Si at 3.52 Å]", "Mn": "4 Si (2 at 2.39, 1 at 2.46 and 1 at 2.52 Å), 6 Sc at 2.98 to 3.06 Å and 2 Mn at 3.06 Å", "Si1": "2 Mn at 2.52 Å (118° apart) and 7 Sc (4 at 2.81, 2 at 2.87 and 1 at 3.12 Å)", "Si2": "3 Mn (2 at 2.39 and 1 at 2.46 Å), 1 Si at 2.42 Å and 5 Sc (1 at 2.78, 2 at 2.86 and 2 at 2.87 Å)"}, "lowest_mixture_of_other_formulas": [{"formula": "ScMnSi", "space_group": "Pnma", "share_of_atoms": 0.75, "formation_energy_eV_per_atom": -0.679, "structure_is_by_analogy": true}, {"formula": "ScSi", "space_group": "Cmcm", "share_of_atoms": 0.25, "formation_energy_eV_per_atom": -0.87, "structure_is_from": "the Materials Project"}], "energy_above_that_mixture_meV_per_atom": 2}, "notes_on_the_results": {"notes": ["The relaxed crystal is itself among the listed phases, one built by analogy with a form of Sc₃Fe₂Si₃."]}, "run_times": {"relaxation_and_ground_state": ["The learned potential PET-OMat, first guess at the structure, which DFT may not use (16 atoms): 10 s on 4 vCPUs (AMD EPYC).", "r²SCAN single point (16 atoms, 40 k-points, spin-polarised): 16 s on 4 vCPUs (AMD EPYC).", "r²SCAN single point, 16 runs (spin-polarised): from 10 s (16 atoms, 160 k-points, light settings) to 51 s (32 atoms, 96 k-points, light settings) on 16 vCPUs (AMD EPYC), summing to 7.1 min.", "r²SCAN relaxation, 3 runs (spin-polarised): from 36 s (16 atoms, 180 k-points, 7 steps) to 60 s (32 atoms, 90 k-points, 7 steps) on 16 vCPUs (AMD EPYC), summing to 2.2 min.", "r²SCAN single point with band energies (16 atoms, 450 k-points, bands at 198 k-points, spin-polarised): 58 s on 16 vCPUs (AMD EPYC).", "Together these used 2.8 vCPU-hours."]}}